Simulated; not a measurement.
{"formula": "BaHfSe3", "space_group": "P-1", "property": "orbital make-up of the electronic states", "method": {"name": "r²SCAN+rVV10, with Löwdin's projections of the states", "program": "our DFT code", "known_error": "In our tests on 61 crystals, our DFT code and VASP agreed within 0.05 eV on a centre and 1 point on a share nine times in ten, but another choice of orbitals often changes a share by 10 to 60% of itself, and typically moves a centre by 0.1 eV, or by 0.3 for an early metal's d and 0.7 for a metal's p."}, "notes": ["Our DFT code projects the states on free atoms' orbitals, made orthogonal by Löwdin's method, and our own script averages over energy, so counts and shares are approximate.", "A shell's centre is the mean energy of the middle 80% of its filled states, over all its element's atoms, and its marks are the means around their 10% and 90% points. Its count includes its share of the bonds, so a formally empty shell has one too.", "Energies are from the valence-band top, and states are counted down to −17 eV. A shell may have gaps between its marks, so its centre is a mean and needn't be a level. Weight in a distant band can pull a mark far out, and the centre too.", "The shares of the highest filled and the lowest empty state are means over any states that are degenerate with them. Those within 0.3 eV can differ, since a flatter band nearby can outweigh that state.", "The rest of the states lies in shells that aren't named, such as most elements' outer s, or in no orbital, as between the atoms. Most metals' empty p shells aren't projected on, so their neighbours' counts and shares take in part of that weight.", "The empty d shell of Ba is projected on for the shares, and not for the counts.", "The d shell of Ba is wide enough to take in part of the neighbours' states, so its weight in the filled states can be too high.", "These states are calculated without spin–orbit coupling, which would split Ba 5p, Hf 5d and Se 4p, and could mix or swap the make-up of the band edges.", "The remaining notes are on the crystal's structure and ground state.", "The ground state's two gaps alone don't show whether spin–orbit coupling has inverted the bands.", "With spin–orbit coupling a gap in r²SCAN+rVV10 is usually too narrow, unless the bands are inverted, so it needn't be nearer the real one than the gap without."], "caution": "The crystal's structure or ground state is in some doubt; see the notes after the results.", "values": {"filled_shells": {"Ba 5p": {"electrons_per_atom": 6.0, "centre_eV": -13.19, "lower_mark_eV": -13.6, "upper_mark_eV": -12.3}, "Hf 5d": {"electrons_per_atom": 2.7, "centre_eV": null, "lower_mark_eV": null, "upper_mark_eV": -1.6}, "Se 4p": {"electrons_per_atom": 4.8, "centre_eV": -2.33, "lower_mark_eV": -4.0, "upper_mark_eV": -0.7}}, "shares_within_0.3_eV_of_the_valence_band_top_percent": {"Se 4p": 93, "Hf 5d": 2, "Ba 5d": 2, "the rest": 2}, "shares_within_0.3_eV_of_the_conduction_band_bottom_percent": {"Hf 5d": 66, "Se 4p": 23, "Ba 5d": 4, "the rest": 6}, "shares_of_the_highest_filled_state_percent": {"Se 4p": 97, "Ba 5d": 1, "the rest": 2}, "shares_of_the_lowest_empty_state_percent": {"Hf 5d": 74, "Se 4p": 17, "Ba 5d": 5, "the rest": 4}}, "structure": {"cell": {"a": 6.475, "b": 7.171, "c": 7.162, "alpha": 60.03, "beta": 80.44, "gamma": 89.01}, "sites": [["Ba", "2i", 0.2334, 0.6599, 0.6715], ["Hf", "1a", 0, 0, 0], ["Hf", "1d", 0.5, 0, 0], ["Se", "2i", 0.2118, 0.148, 0.1935], ["Se", "2i", 0.2265, 0.6579, 0.1565], ["Se", "2i", 0.3099, 0.188, 0.6546]], "relaxed_in": "r²SCAN+rVV10", "starting_structure": "a calculated one from the Alexandria database"}, "ground_state": {"method": "r²SCAN+rVV10", "program": "our DFT code", "energy_above_hull_meV_per_atom": 43, "magnetic_order": "none"}, "notes_on_the_results": {"notes": ["Part of Hf 5d lies far down, among the s bands, which pull its lower mark down to −11.0 eV, and can pull its centre too, which comes out at −3.59 eV, so neither is given as a value.", "The highest energy at which Ba 5p holds most of the states is −12.89 eV, with no empty range between that and the next filled states.", "The remaining notes are on the crystal's structure and ground state.", "The crystal lies 43 meV per atom above another structure of this formula, one from our own calculations in space group Pnma.", "In r²SCAN+rVV10, a gap as narrow as this crystal's is often half the real one, or less."]}, "run_times": {"this_property": ["Our DFT code, r²SCAN+rVV10 single point with density of states, 2 runs (10 atoms, 5×5×5 k-mesh, 9×9×9 k-mesh for the density of states): 55 to 93 s each on 16 vCPUs (AMD EPYC).", "Of these, the runs added for the analysis of the shells (methods run: r²SCAN+rVV10) used 15 vCPU-minutes.", "Of these, the runs added for the analysis of the band edges (methods run: r²SCAN+rVV10) used 25 vCPU-minutes.", "A calculation may also rest on runs that weren't added for it."]}}